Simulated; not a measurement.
{"formula": "GaTiTaO6", "space_group": "P4_2nm", "property": "infrared spectrum", "method": {"name": "r²SCAN, from the harmonic vibrations at Γ and the Born charges", "program": "dft", "known_error": "In our tests of r²SCAN on 200 measured infrared and Raman lines of 41 crystals, half of the frequencies were within 1.6% and nine in ten within 7%, soft ones worst, but no intensity was compared with a measurement."}, "notes": ["By symmetry, the optical modes are 3B1 + 9B2, seen in Raman spectra alone; 8A1 + 14E, seen in both Raman and infrared spectra; and 3A2, seen in neither.", "Only a few kinds of bond are examined in naming a mode's motion, so it may also stretch others.", "The lines are at their harmonic, transverse frequencies, and a negative one is imaginary. Stability away from Γ wasn't calculated. Intensities are areas, averaged over directions and for a mole of the formula as it's written. A relative one has the largest as 100, and is null where symmetry forbids the line. Brackets give the direction of the field that is absorbed. Only the main shares of the kinetic energy are given.", "The values leave out spin–orbit coupling.", "The remaining notes are on the crystal's structure and ground state.", "The gap in r²SCAN is typically 20 to 30% too narrow, by our tests."], "caution": "Some of these results are doubtful; see the notes after them.", "structure": {"cell": {"a": 4.624, "c": 8.992}, "sites": [["Ga", "2a", 0, 0, 0], ["Ti", "2a", 0, 0, 0.332], ["Ta", "2a", 0, 0, 0.666], ["O", "4c", 0.1953, 0.1953, 0.1673], ["O", "4c", 0.1955, 0.1955, 0.4982], ["O", "4c", 0.199, 0.199, 0.8321]], "relaxed_in": "r²SCAN", "starting_structure": "a calculated one from the Materials Project"}, "values": {"infrared_active_lines": 22, "strongest_line_cm-1": null, "as_calculated_for_the_unstable_structure": {"strongest_line_cm-1": 187, "its_intensity_km_per_mol": 4379, "total_intensity_km_per_mol": 15168, "highest_polar_longitudinal_frequency_cm-1": 823, "lines": [{"frequency_cm-1": -25, "symmetry": "E (⊥ c)", "relative_intensity": 0, "raman_active": true, "kinetic_energy": "Ta 73%, Ti 27%"}, {"frequency_cm-1": 126, "symmetry": "E (⊥ c)", "relative_intensity": 2, "raman_active": true, "kinetic_energy": "Ga 70%, Ti 19%"}, {"frequency_cm-1": 128, "symmetry": "B2", "relative_intensity": null, "raman_active": true, "kinetic_energy": "Ta 61%, Ga 23%"}, {"frequency_cm-1": 147, "symmetry": "B1", "relative_intensity": null, "raman_active": true, "kinetic_energy": "O 100%"}, {"frequency_cm-1": 187, "symmetry": "E (⊥ c)", "relative_intensity": 100, "raman_active": true, "kinetic_energy": "O 63%, Ta 32%"}, {"frequency_cm-1": 214, "symmetry": "E (⊥ c)", "relative_intensity": 32, "raman_active": true, "kinetic_energy": "Ga 74%"}, {"frequency_cm-1": 227, "symmetry": "A2", "relative_intensity": null, "raman_active": false, "kinetic_energy": "O 100%"}, {"frequency_cm-1": 234, "symmetry": "A1 (∥ c)", "relative_intensity": 96, "raman_active": true, "kinetic_energy": "O 67%, Ta 28%"}, {"frequency_cm-1": 241, "symmetry": "A2", "relative_intensity": null, "raman_active": false, "kinetic_energy": "O 100%"}, {"frequency_cm-1": 252, "symmetry": "B2", "relative_intensity": null, "raman_active": true, "kinetic_energy": "Ga 52%, Ta 29%"}, {"frequency_cm-1": 255, "symmetry": "E (⊥ c)", "relative_intensity": 9, "raman_active": true, "kinetic_energy": "O 82%, Ti 15%"}, {"frequency_cm-1": 280, "symmetry": "E (⊥ c)", "relative_intensity": 9, "raman_active": true, "kinetic_energy": "Ti 66%, O 19%"}, {"frequency_cm-1": 282, "symmetry": "A1 (∥ c)", "relative_intensity": 22, "raman_active": true, "kinetic_energy": "Ga 68%, Ta 17%"}, {"frequency_cm-1": 308, "symmetry": "E (⊥ c)", "relative_intensity": 0, "raman_active": true, "kinetic_energy": "Ti 34%, O 27%, Ga 25%"}, {"frequency_cm-1": 322, "symmetry": "E (⊥ c)", "relative_intensity": 0, "raman_active": true, "kinetic_energy": "O 88%"}, {"frequency_cm-1": 342, "symmetry": "B2", "relative_intensity": null, "raman_active": true, "kinetic_energy": "Ti 57%, O 26%, Ga 16%"}, {"frequency_cm-1": 358, "symmetry": "A1 (∥ c)", "relative_intensity": 3, "raman_active": true, "kinetic_energy": "Ti 77%"}, {"frequency_cm-1": 377, "symmetry": "B1", "relative_intensity": null, "raman_active": true, "kinetic_energy": "O 100%"}, {"frequency_cm-1": 386, "symmetry": "B1", "relative_intensity": null, "raman_active": true, "kinetic_energy": "O 100%"}, {"frequency_cm-1": 398, "symmetry": "E (⊥ c)", "relative_intensity": 1, "raman_active": true, "kinetic_energy": "O 97%", "motion": "stretches Ti–O"}, {"frequency_cm-1": 404, "symmetry": "E (⊥ c)", "relative_intensity": 0, "raman_active": true, "kinetic_energy": "O 100%", "motion": "stretches Ga–O"}, {"frequency_cm-1": 439, "symmetry": "A2", "relative_intensity": null, "raman_active": false, "kinetic_energy": "O 100%"}, {"frequency_cm-1": 448, "symmetry": "B2", "relative_intensity": null, "raman_active": true, "kinetic_energy": "O 97%", "motion": "stretches Ga–O and Ti–O"}, {"frequency_cm-1": 465, "symmetry": "E (⊥ c)", "relative_intensity": 7, "raman_active": true, "kinetic_energy": "O 99%"}, {"frequency_cm-1": 494, "symmetry": "E (⊥ c)", "relative_intensity": 28, "raman_active": true, "kinetic_energy": "O 99%"}, {"frequency_cm-1": 496, "symmetry": "A1 (∥ c)", "relative_intensity": 0, "raman_active": true, "kinetic_energy": "O 100%", "motion": "stretches Ga–O"}, {"frequency_cm-1": 518, "symmetry": "E (⊥ c)", "relative_intensity": 32, "raman_active": true, "kinetic_energy": "O 86%"}, {"frequency_cm-1": 538, "symmetry": "B2", "relative_intensity": null, "raman_active": true, "kinetic_energy": "O 94%", "motion": "stretches Ga–O and Ti–O"}, {"frequency_cm-1": 550, "symmetry": "A1 (∥ c)", "relative_intensity": 0, "raman_active": true, "kinetic_energy": "O 99%", "motion": "stretches Ti–O and Ga–O"}, {"frequency_cm-1": 587, "symmetry": "E (⊥ c)", "relative_intensity": 1, "raman_active": true, "kinetic_energy": "O 98%"}, {"frequency_cm-1": 629, "symmetry": "B2", "relative_intensity": null, "raman_active": true, "kinetic_energy": "O 99%"}, {"frequency_cm-1": 640, "symmetry": "A1 (∥ c)", "relative_intensity": 0, "raman_active": true, "kinetic_energy": "O 100%"}, {"frequency_cm-1": 690, "symmetry": "B2", "relative_intensity": null, "raman_active": true, "kinetic_energy": "O 84%", "motion": "stretches Ti–O"}, {"frequency_cm-1": 694, "symmetry": "A1 (∥ c)", "relative_intensity": 1, "raman_active": true, "kinetic_energy": "O 100%", "motion": "stretches Ga–O"}, {"frequency_cm-1": 717, "symmetry": "B2", "relative_intensity": null, "raman_active": true, "kinetic_energy": "O 86%"}, {"frequency_cm-1": 813, "symmetry": "A1 (∥ c)", "relative_intensity": 0, "raman_active": true, "kinetic_energy": "O 100%"}, {"frequency_cm-1": 848, "symmetry": "B2", "relative_intensity": null, "raman_active": true, "kinetic_energy": "O 98%"}]}}, "ground_state": {"method": "r²SCAN", "program": "dft", "energy_above_hull_meV_per_atom": 24, "magnetic_order": "none"}, "notes_on_the_results": {"notes": ["The second strongest line, at 234 cm⁻¹, is 96% as strong as the strongest, so a small error could make them change places. No line or strength counts as a value, since the structure is unstable.", "The Born charges, as means over directions and each element's atoms, are 3.83 for Ga, 6.18 for Ti, 7.33 for Ta and −2.89 for O. A line's dipole needn't follow from the mean Born charges, since their principal values run from −4.99 to −1.32 for O.", "An imaginary frequency means that in r²SCAN the crystal would distort along that vibration. Moving the atoms along the vibration at 25i cm⁻¹ would lower the space group to Cm or Pc, or further, depending on how its components are combined."]}, "run_times": {"this_property": ["r²SCAN DFPT Γ-point phonons, permittivity and Born charges with their ground state (18 atoms, 72 k-points, further k-points of its own for the field's response): 1.8 min on 4 vCPUs (Intel Xeon 6975P-C).", "r²SCAN DFPT Γ-point phonons with their ground state (18 atoms, 294 k-points): 92 s on 16 vCPUs (AMD EPYC).", "Together these used 32 vCPU-minutes."]}}